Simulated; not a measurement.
{"formula": "Mg30FeCrO32", "space_group": "Pmmm", "property": "Bader charges", "method": {"name": "r²SCAN+U (U = 2.5 eV on Fe and 1 eV on Cr), with Bader's analysis of the density", "program": "our DFT code", "known_error": "In our tests on over 100 crystals, our DFT code's and VASP's mean charges of an element differed by 0.01 e in the median, and by about 0.3 e at most, in perchlorates, where our DFT code's match a calculation with all the electrons."}, "notes": ["Sites are numbered by element in the order of the structure's list, and are given only where an element's atoms differ by 0.05 e or more.", "A Bader charge is not an oxidation state: in a salt it's usually smaller, and in an alloy it also counts how the atoms share the space.", "Our own script averages the atoms' charges, and gives any maximum of the density on a bond between two like atoms of a non-metal or metalloid to those atoms.", "The remaining notes are on the crystal's structure and ground state.", "In our tests on oxides, the gap in r²SCAN with a U missed measured ones by 0.5 eV on average, and was about as often too wide as too narrow.", "r²SCAN+U can choose the wrong magnetic order, or give one to a crystal that really has none.", "With a U, an order of the d orbitals can distort a crystal far more than it really does."], "caution": "The crystal's structure or ground state is in some doubt; see the notes after the results.", "values": {"mean_charges_e": {"Mg": 1.74, "Fe": 1.39, "Cr": 1.42, "O": -1.72}, "charges_of_unlike_sites_e": {"O1": -1.74, "O2": -1.74, "O3": -1.68, "O4": -1.67, "O5": -1.74, "O6": -1.69, "O7": -1.69, "O8": -1.74, "O9": -1.74, "O10": -1.71, "O11": -1.74, "O12": -1.69, "O13": -1.74}, "mean_basin_volumes_Å3": {"Mg": 4.5, "Fe": 9.0, "Cr": 9.2, "O": 14.0}}, "structure": {"cell": {"a": 8.384, "b": 8.439, "c": 8.48}, "sites": [["Mg", "1a", 0, 0, 0], ["Mg", "1b", 0.5, 0, 0], ["Mg", "1c", 0, 0, 0.5], ["Mg", "1d", 0.5, 0, 0.5], ["Mg", "1e", 0, 0.5, 0], ["Mg", "1h", 0.5, 0.5, 0.5], ["Mg", "4u", 0, 0.25, 0.2485], ["Mg", "4v", 0.5, 0.2504, 0.2498], ["Mg", "4w", 0.2501, 0, 0.25], ["Mg", "4x", 0.2492, 0.5, 0.2493], ["Mg", "4y", 0.2501, 0.2484, 0], ["Mg", "4z", 0.2501, 0.2485, 0.5], ["Fe", "1f", 0.5, 0.5, 0], ["Cr", "1g", 0, 0.5, 0.5], ["O", "2i", 0.2495, 0, 0], ["O", "2j", 0.2505, 0, 0.5], ["O", "2k", 0.2523, 0.5, 0], ["O", "2l", 0.2466, 0.5, 0.5], ["O", "2m", 0, 0.2482, 0], ["O", "2n", 0, 0.2448, 0.5], ["O", "2o", 0.5, 0.243, 0], ["O", "2p", 0.5, 0.2501, 0.5], ["O", "2q", 0, 0, 0.2497], ["O", "2r", 0, 0.5, 0.2364], ["O", "2s", 0.5, 0, 0.2511], ["O", "2t", 0.5, 0.5, 0.258], ["O", "8A", 0.25, 0.2505, 0.2501]], "relaxed_in": "r²SCAN+U (U = 2.5 eV on Fe and 1 eV on Cr)", "starting_structure": "a calculated one from the Materials Project"}, "ground_state": {"method": "r²SCAN+U", "program": "our DFT code", "energy_above_hull_meV_per_atom": 30, "magnetic_order": "ferrimagnetic"}, "notes_on_the_results": {"notes": ["The remaining notes are on the crystal's structure and ground state.", "The crystal's relaxation began in space group P4/mmm with 64 atoms in the primitive cell, and didn't keep that symmetry.", "The lowest calculated mixture of competing phases rests on the fitted energy of Fe, with which that metal's compounds are usually off by 0.1 eV for each of its atoms, and seldom by over 0.3. Alloys and other metal-rich compounds of Fe are left out in r²SCAN+U, and one of them might lower the mixture."]}, "run_times": {"this_property": ["Our DFT code, r²SCAN+U single point with Bader charges (64 atoms, 96 k-points, spin-polarised): 89 s on 16 vCPUs (AMD EPYC)."]}}